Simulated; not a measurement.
{"series": "Decomposition of Al(dmap)(L)2 in the gas", "what_changes": "the ligand L", "about": "These values are gathered from the members' own records, and the series may have further members that aren't given here. A pair of members is compared in the methods that have both. The methods disagree on it if two put it in opposite orders, each by more than any stated margin, and it's otherwise too close to tell if one is within that margin. Signs are counted likewise. A percentage is null where the mean size is within the margin. Agreement between methods doesn't show that they're right.", "quantities": [{"quantity": "log10 of the forward rate per second of the first step of decomposition, or of a ceiling on it, at 300 °C", "methods_and_checks": ["Single points in Gaussian bases in the DFT code, on PBE0-D3(BJ) structures, for the single steps that a search with the learned potential OrbMol-v2 found likeliest. Saddles have transition-state theory's rates, and bonds that break without one a ceiling, from rejoining at every collision. The rates are for 10 Pa of the vapour in 100 Pa of N2, and are forward ones alone, so less is lost where the products rejoin. Surfaces, chains and routes of several steps aren't counted, and can be far faster. Against 5 measured rates of silanes' and aluminium alkyls' eliminations at high pressure, the rates were off by a mean factor of 18.1 in ωB97M-V, 19.8 in PBE0-D3(BJ) and 86.0 in r²SCAN-D4. As free-energy barriers, in ωB97M-V, 8 differences between them of over 0.2 eV (0.68 on average) were 29% off, and 100% had the right sign. So ωB97M-V missed our pass mark (tenfold, with differences under 50% off and 85% right in sign). No transition metal's rate was checked, nor the slowing at low pressure."], "members": [{"member": "Al(C2H5)2(dmap)", "note": "In ωB97M-V at 300 °C the fastest is Al(C2H5)2(dmap) → AlH(C2H5)(dmap) + C2H4, which has the rate of its saddle. It's for single molecules, with no oligomer counted.", "ωB97M-V": -5.9, "PBE0-D3(BJ)": -5.3, "r²SCAN-D4": -4.2, "ωB97M(2)": -6.4, "CCSD(T)": -6.3}, {"member": "Al(CH3CH(CH2)CH3)2(dmap)", "note": "In ωB97M-V at 300 °C the fastest is Al(CH3CH(CH2)CH3)2(dmap) → AlH(CH3CH(CH2)CH3)(dmap) + CH3C(CH2)CH3, which has the rate of its saddle. It's for single molecules, with no oligomer counted.", "ωB97M-V": -2.9, "PBE0-D3(BJ)": -2.4, "r²SCAN-D4": -1.4, "ωB97M(2)": -3.3, "CCSD(T)": -3.5}, {"member": "Al(N(CH3)2)2(dmap)", "note": "In ωB97M-V at 300 °C the fastest is Al(N(CH3)2)2(dmap) → Al(CH3N(CH2)CH2CH(CH3)O)(N(CH3)2) + HN(CH3)2, which has the rate of its saddle. It's for single molecules, with no oligomer counted.", "ωB97M-V": -2.6, "PBE0-D3(BJ)": -1.9, "r²SCAN-D4": -1.8, "ωB97M(2)": -2.7, "CCSD(T)": -2.6}, {"member": "Al(dmap)(CH3)2", "note": "In ωB97M-V at 300 °C the fastest is Al(dmap)(CH3)2 → Al(CH3N(CH2)CH2CH(CH3)O)(CH3) + CH4, which has the rate of its saddle. It's for single molecules, with no oligomer counted.", "ωB97M-V": -9.6, "PBE0-D3(BJ)": -7.9, "r²SCAN-D4": -5.7, "ωB97M(2)": -10.0, "CCSD(T)": -9.8}, {"member": "Al(dmap)Cl2", "note": "In ωB97M-V at 300 °C the fastest is Al(dmap)Cl2 → AlHCl2 + CH3N(CH3)CH2C(CH3)O, which has the rate of its saddle. It's for single molecules, with no oligomer counted.", "ωB97M-V": -8.9, "PBE0-D3(BJ)": -8.4, "r²SCAN-D4": -6.1, "ωB97M(2)": -9.5, "CCSD(T)": -10.0}, {"member": "Al(dmap)I2", "note": "In ωB97M-V at 300 °C the fastest is Al(dmap)I2 → Al(CH3N(CH2)CH3)I2 + CH3CHO, which has the rate of its saddle. It's for single molecules, with no oligomer counted.", "ωB97M-V": -9.6, "PBE0-D3(BJ)": -8.4, "r²SCAN-D4": -5.4, "ωB97M(2)": -10.1, "CCSD(T)": -10.1}, {"member": "AlH2(dmap)", "note": "In ωB97M-V at 300 °C the fastest is AlH2(dmap) → AlH(CH3N(CH2)CH2CH(CH3)O) + H2, which has the rate of its saddle. It's for single molecules, with no oligomer counted.", "ωB97M-V": -8.0, "PBE0-D3(BJ)": -6.6, "r²SCAN-D4": -5.5, "ωB97M(2)": -8.5, "CCSD(T)": -8.4}], "agreement": {"margin": 0.5, "all methods": {"on_each_member's_sign": {"agree": 7, "disagree": 0}, "on_each_pair's_order": {"agree": 15, "disagree": 1, "too_close_to_tell": 5}}, "PBE0-D3(BJ) against ωB97M-V": {"on_each_member's_sign": {"agree": 7, "disagree": 0}, "on_each_pair's_order": {"agree": 17, "disagree": 0, "too_close_to_tell": 4}, "mean_difference": 0.943, "mean_absolute_difference_as_percent_of_the_mean_size": 13.9, "mean_absolute_difference_in_changes_between_members_as_percent_of_their_mean_size": 16.0}, "r²SCAN-D4 against ωB97M-V": {"on_each_member's_sign": {"agree": 7, "disagree": 0}, "on_each_pair's_order": {"agree": 15, "disagree": 1, "too_close_to_tell": 5}, "mean_difference": 2.49, "mean_absolute_difference_as_percent_of_the_mean_size": 36.6, "mean_absolute_difference_in_changes_between_members_as_percent_of_their_mean_size": 43.0}, "ωB97M(2) against ωB97M-V": {"on_each_member's_sign": {"agree": 7, "disagree": 0}, "on_each_pair's_order": {"agree": 18, "disagree": 0, "too_close_to_tell": 3}, "mean_difference": -0.429, "mean_absolute_difference_as_percent_of_the_mean_size": 6.3, "mean_absolute_difference_in_changes_between_members_as_percent_of_their_mean_size": 4.8}, "CCSD(T) against ωB97M-V": {"on_each_member's_sign": {"agree": 7, "disagree": 0}, "on_each_pair's_order": {"agree": 17, "disagree": 0, "too_close_to_tell": 4}, "mean_difference": -0.457, "mean_absolute_difference_as_percent_of_the_mean_size": 6.7, "mean_absolute_difference_in_changes_between_members_as_percent_of_their_mean_size": 11.2}}}]}